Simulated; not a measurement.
{"formula": "C8H11Cl2NPtSe", "space_group": "P-1", "property": "spin–orbit splittings at the band edges", "method": {"name": "r²SCAN with spin–orbit coupling", "program": "dft", "known_error": "In our tests on 11 semiconductors with no atom heavier than tellurium, r²SCAN's split-off energies were typically 5% under the measured ones (in Carrier and Wei, arXiv:cond-mat/0403409), while its gaps are usually too narrow, and its spin splittings have had only one test against measurement (Sakano et al., arXiv:1205.3005)."}, "notes": ["The bands, and so the gap, were made self-consistent with spin–orbit coupling, with no atom moved.", "The crystal has an inversion, which with time reversal keeps every level twofold, so no band's spins are split.", "Coordinates of k are in the reciprocal axes of the conventional cell.", "The remaining notes are on the crystal's structure and ground state.", "In a crystal of molecules, the gap in r²SCAN+rVV10 was typically 35 to 45% narrower than by G₀W₀ in our tests.", "With spin–orbit coupling a gap in r²SCAN+rVV10 is usually too narrow, so it needn't be nearer the real one than the gap without."], "structure": {"cell": {"a": 7.786, "b": 8.266, "c": 8.37, "alpha": 84.02, "beta": 87.61, "gamma": 86.13}, "sites": [["N", "2i", 0.25, 0.3233, -0.0081], ["H", "2i", 0.0403, 0.8829, 0.2095], ["H", "2i", -0.0003, 0.4053, 0.7001], ["H", "2i", 0.1239, 0.349, 0.9634], ["H", "2i", 0.1356, 0.8983, 0.6622], ["H", "2i", 0.1658, 0.1438, 0.1668], ["H", "2i", 0.216, 0.4802, 0.4836], ["H", "2i", 0.2493, 0.0678, -0.0127], ["H", "2i", 0.3238, 0.3293, 0.8873], ["H", "2i", 0.3462, 0.9705, 0.4451], ["H", "2i", 0.4621, 0.0052, 0.2106], ["H", "2i", 0.4531, 0.8542, 0.9444], ["Pt", "2i", 0.3238, 0.5003, 0.1232], ["C", "2i", 0.0549, 0.1474, 0.6958], ["C", "2i", 0.0771, 0.3106, 0.6445], ["C", "2i", 0.1529, 0.0259, 0.6243], ["C", "2i", 0.197, 0.3532, 0.5224], ["C", "2i", 0.268, 0.1553, 0.0738], ["C", "2i", 0.2729, 0.0669, 0.5011], ["C", "2i", 0.293, 0.2304, 0.4508], ["C", "2i", 0.4428, 0.1255, 0.1452], ["Se", "2i", 0.4714, 0.293, 0.2914], ["Cl", "2i", 0.1638, 0.6902, 0.9514], ["Cl", "2i", 0.4118, 0.7, 0.2714]], "relaxed_in": "r²SCAN+rVV10", "starting_structure": "a measured one from the Crystallography Open Database"}, "values": {"r²SCAN_gap_without_the_coupling_eV": 2.72, "r²SCAN_gap_with_the_coupling_eV": 2.58, "valence_top_at": "zone-boundary point k = (0.5, 0.5, 0)", "conduction_bottom_at": "zone-boundary point k = (0.5, 0, 0.5)", "valence_spin_splitting_meV": 0, "valence_spin_splitting_coefficient_α_eV_Å": 0, "conduction_spin_splitting_meV": 0, "conduction_spin_splitting_coefficient_α_eV_Å": 0}, "ground_state": {"method": "r²SCAN+rVV10", "program": "dft", "energy_above_hull_meV_per_atom": 164, "magnetic_order": "none"}, "notes_on_the_results": {"notes": ["Without the coupling, neither edge is a threefold level that lies clear of the other bands, so no split-off energy is given."]}, "run_times": {"this_property": ["r²SCAN single point, 2 runs (48 atoms): 14 s (3×3×3 k-mesh) and 25 s (90 k-points) on 16 vCPUs (Intel Xeon).", "r²SCAN single point with band energies, 2 runs (48 atoms, 3×3×3 k-mesh): 15 s (bands at 89 k-points) and 24 s (bands at 47 k-points) on 16 vCPUs.", "r²SCAN+SOC single point with band energies (48 atoms, 3×3×3 k-mesh, with a search for the band edges over many further k-points): 48 s on 16 vCPUs (Intel Xeon).", "Together these used 34 vCPU-minutes."]}}